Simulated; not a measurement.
{"formula": "NiPdF2", "space_group": "R-3m", "property": "orbital make-up of the electronic states", "method": {"name": "r²SCAN+U+rVV10 (U = 2.4 eV on Ni), with Löwdin's projections of the states", "program": "our DFT code", "known_error": "In our tests on eleven compounds of Cr to Ni, VASP's U, which acts on other orbitals than our DFT code's, gave the d states 1 to 9 points more of the valence edge, in one made the lowest empty state another band's, and moved the d states' centre up by up to 0.4 eV and the anion's p down by up to 0.6 in the five where those were compared, while another choice of orbitals often changes a share by 10 to 60% of itself."}, "notes": ["Our DFT code projects the states on free atoms' orbitals, made orthogonal by Löwdin's method, and our own script averages over energy, so counts and shares are approximate.", "The remaining notes are on the crystal's structure and ground state.", "r²SCAN+U+rVV10 can choose the wrong magnetic order, or give one to a crystal that really has none."], "caution": "The crystal's structure or ground state is in some doubt; see the notes after the results.", "values": {"filled_shells": null, "shares_at_the_fermi_level_percent": null}, "structure": {"cell": {"a": 2.869, "c": 23.519}, "sites": [["Ni", "3a", 0, 0, 0], ["Pd", "3b", 0, 0, 0.5], ["F", "6c", 0, 0, 0.3793]], "relaxed_in": "r²SCAN+U+rVV10 (U = 2.4 eV on Ni)", "starting_structure": "a calculated one from the Alexandria database"}, "ground_state": {"method": "r²SCAN+U+rVV10", "program": "our DFT code", "energy_above_hull_meV_per_atom": 533, "magnetic_order": "antiferromagnetic", "kind_of_order_is_decided_in_this_method": false}, "notes_on_the_results": {"notes": ["A run for this analysis departs from the ground state's: a moment differs by 0.16 μB. So one of the two isn't converged, or they are in different states. For that reason its figures, which follow, don't count as the crystal's values. Filled states per atom, of the shells that this analysis covers, with their centre, and in brackets their mean energies around the 10% and the 90% mark: Ni 3d, 8.2 electrons at −5.44 eV (−8.92 to −4.08); Pd 4d, 9.3 electrons at −1.16 eV (−2.73 to −0.17); F 2p, 5.7 electrons at −7.32 eV (−9.18 to −4.56). Energies are from the Fermi level, and states are counted down to −12 eV. A shell may have gaps between its marks, and a little weight in a distant band can pull either one far out. The U lowers the filled states of the shell that it acts on and raises the empty ones, so these figures depend on its size.", "A run for this analysis departs from the ground state's: a moment differs by 0.16 μB. So one of the two isn't converged, or they are in different states. For that reason its figures, which follow, don't count as the crystal's values. States at the Fermi level, per eV and per atom of each element: Ni 3d 0.025, Pd 4d 2.851 and F 2p 0.016. So the states there are 1% Ni 3d, 87% Pd 4d, 1% F 2p and 11% in other orbitals. All the states, of both spins, per eV and atom: 0.820 at the Fermi level. Below it they average 1.678 over 0.3 eV and 1.000 over 1.5 eV, and above it 0.340 and 0.276. Within 1.5 eV of the Fermi level, and averaged over about 0.1 eV, that density is highest (1.89) at −0.20 eV, and stays above half of that from −0.62 to −0.03 eV. It is lowest (0.082) at +0.75 eV. The U lowers the filled states of the shell that it acts on and raises the empty ones, so these figures depend on its size.", "The remaining notes are on the crystal's structure and ground state.", "The crystal's strongest bonds, judged by their lengths, formed layers before its relaxation, and now form a three-dimensional network.", "The magnetic order is undecided, since the lowest states are too close to rank with confidence.", "The electrons with a U may settle in several states, and this is the lowest that a search found in this cell.", "The crystal comes out as a metal with its U, which suits insulators: a U favours moments, and an order of charges or orbitals that would open a gap can be missed."]}, "run_times": {"this_property": ["Our DFT code, r²SCAN+U+rVV10 single point with density of states, 2 runs (8 atoms, 26×26×26 k-mesh for the density of states, spin-polarised): 4.4 min (14×14×14 k-mesh) and 6.2 min (21×21×21 k-mesh) on 16 vCPUs (AMD EPYC)."]}}